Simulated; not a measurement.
{"material": "amorphous Hf₆₂Si₃₈ oxynitride with 11% N", "nominal_atomic_percent": {"Hf": 21.41, "N": 7.2, "O": 58.27, "Si": 13.12}, "how_its_cells_were_made": "The learned potential PET-MAD-S 1.6 cooled 6 melts of about 101 atoms (starting temperature 4200 to 4500 K) at 92 to 99 K/ps, with its pressure corrected to DFT's, to 45% of their starting temperature, and then to 300 K in a few ps. VASP, in r²SCAN+rVV10 without spin, then relaxed each glass's atoms and volume at 0 K. Springs kept the hot anions from pairing. So fast a quench leaves more disorder than a real glass has, and the composition may really crystallise or unmix.", "cell": "Number 2 of 6. One cell's values scatter about the glass's.", "atoms_in_the_cell": {"Hf": 21, "N": 6, "O": 57, "Si": 12}, "structure": {"method": "A learned potential's quench, last relaxed in r²SCAN+rVV10 by our DFT code.", "cubic_cell_side_angstrom": 10.66, "positions_angstrom": {"Hf": [[0.56, 5.75, 2.93], [6.05, 4.71, 2.11], [8.82, 3.58, 7.25], [8.53, 2.37, 2.51], [0.95, 1.28, 10.58], [10.29, 10.26, 7.73], [5.13, 8.07, 3.47], [6.23, 7.3, 0.33], [3.04, 6.67, 0.72], [6.85, 3.52, 9.91], [10.29, 4.23, 0.21], [4.65, 3.21, 7.47], [3.01, 3.79, 10.62], [1.5, 6.84, 8.57], [9.99, 7.05, 6.23], [2.74, 5.78, 5.59], [1.29, 2.81, 3.26], [8.96, 10.1, 0.17], [6.44, 5.79, 6.7], [4.01, 0.29, 10.05], [1.06, 9.1, 1.07]], "N": [[6.06, 7.61, 7.52], [1.71, 7.47, 2.27], [6.46, 10.38, 7.05], [4.24, 9.5, 8.54], [3.3, 9.28, 3.81], [1.77, 4.59, 4.11]], "O": [[7.95, 4.38, 2.93], [2.63, 5.49, 9.59], [1.41, 5.11, 1.09], [9.44, 5.84, 1.21], [10.27, 1.45, 3.66], [1.88, 7.96, 10.25], [0.23, 8.33, 7.65], [4.52, 5.05, 6.5], [9.82, 8.31, 0.69], [6.03, 9.77, 2.87], [1.96, 0.97, 4.32], [4.42, 7.95, 1.41], [6.2, 8.46, 5.09], [2.87, 1.88, 9.9], [0.07, 3.4, 7.07], [2.64, 3.26, 7.36], [0.67, 9.51, 3.44], [1.23, 7.35, 4.84], [3.85, 6.71, 4.31], [6.98, 9.29, 0.46], [10.45, 6.18, 9.62], [9.83, 2.27, 0.5], [8.65, 3.71, 5.26], [8.8, 3.95, 9.37], [6.68, 4.05, 7.76], [3.78, 10.64, 6.04], [10.54, 0.07, 1.34], [3.21, 7.24, 7.45], [7.03, 3.03, 1.18], [4.64, 7.11, 9.73], [6.35, 6.72, 2.32], [5.49, 2.39, 5.87], [0.13, 10.14, 9.74], [4.09, 4.93, 1.26], [10.35, 3.78, 2.49], [4.79, 3.57, 9.53], [7.92, 0.57, 1.56], [0.89, 1.23, 8.27], [6.95, 5.76, 4.82], [8.0, 7.26, 9.95], [2.41, 10.46, 0.52], [6.94, 1.58, 9.19], [1.02, 3.39, 9.56], [0.93, 5.9, 6.87], [9.58, 6.08, 4.31], [4.47, 1.19, 3.79], [5.19, 3.64, 3.53], [1.94, 2.52, 1.45], [0.08, 10.48, 5.8], [8.71, 1.45, 7.26], [8.65, 5.74, 6.96], [8.52, 8.55, 6.43], [6.5, 5.31, 0.15], [8.49, 10.18, 8.8], [7.1, 1.83, 3.76], [4.54, 1.27, 8.17], [5.3, 0.65, 0.78]], "Si": [[6.89, 8.78, 6.5], [8.31, 5.01, 4.37], [5.62, 2.26, 4.26], [9.37, 6.89, 10.63], [0.44, 0.22, 4.32], [1.91, 8.35, 3.73], [3.46, 0.14, 4.47], [6.44, 10.46, 1.53], [4.53, 7.85, 8.27], [1.23, 2.81, 7.98], [4.76, 10.58, 7.32], [7.52, 0.64, 8.03]]}}, "density": {"method": "The volume that VASP's r²SCAN+rVV10 gave after the learned potential's quench.", "known_error": "It was 4% from the measured density (root mean square) in 45 oxide glasses and dense films.", "g_per_cm3": 6.97}, "thermal_conductivity": {"method": "Calculated by the harmonic theory of Allen and Feldman, in r²SCAN+rVV10 without spin, by our plane-wave PAW DFT code. That relaxed the cell's atoms again at its volume, to 0.003 eV/Å, and found its force constants by perturbation theory, at 500 eV and Γ. They were interpolated to 4×4×4 wavevectors, with the long-ranged forces of the Born charges. A mode's diffusivity sums its couplings to the others by the heat flux, and we gave that sum's delta function a Gaussian's standard deviation of 1.3 meV, which is four spacings of the lower half of the modes. The modes have Bose–Einstein statistics, and the structure is frozen at every temperature. Anharmonicity, the long free paths of sound waves, any electrons' heat and a film's interfaces are left out.", "known_error": "It usually reads low, and it failed its check on films. For about 55 bulk oxide glasses at room temperature, it gave a median 0.8 of the measured value, and 0.65 to 1.1 for eight in ten. About a quarter of those were measured as diffusivities, which we multiplied by our own heat capacities. For 19 oxide and nitride films the median was 0.8 too, but that range was 0.5 to 1.6, and it predicted the changes between one laboratory's films no better than assuming none. In–Zn and In–Ga–Zn oxides read 0.45 to 0.75, and no oxide of Hf or Zr could be checked. Other temperatures are nearly unchecked, and the cold values can be much lower still, as Si₃N₄'s was at 100 K.", "at_300_k_w_per_m_k": 0.71, "along_x_y_and_z_at_300_k_w_per_m_k": [0.747, 0.747, 0.637], "by_temperature_w_per_m_k": {"100 K": 0.352, "150 K": 0.482, "200 K": 0.582, "250 K": 0.655, "300 K": 0.71, "400 K": 0.782, "500 K": 0.824, "600 K": 0.851}}, "dielectric_response": {"method": "Perturbation theory in r²SCAN+rVV10 by our DFT code, on a shifted 2×2×2 mesh, with the ions' part from the harmonic modes at Γ. One soft mode can dominate that part in a cell.", "known_error": "These weren't themselves checked against measurements. In 356 oxide cells both constants were a median 2% above those of a method in VASP, whose static constant erred by about 25% against measured oxides. That one was 1.6 to 1.8 times too high for five of nine films with much La or Zr, and only 0.4 to 0.6 of the four highest measured constants, those of Nb₂O₅, SrTa₂O₆, LaLuO₃ and a bismuth borate.", "electronic_dielectric_constant": 3.75, "static_dielectric_constant": 13.9, "mean_born_charges_e": {"Hf": 4.79, "N": -2.54, "O": -2.24, "Si": 3.54}}, "run_times": ["r²SCAN+rVV10 relaxation, perturbation theory with a field and Allen–Feldman sums in our DFT code (96 atoms): 583 s on 16 vCPUs (AMD EPYC)."]}